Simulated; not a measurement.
{"formula": "InSiSe3", "space_group": "C2/m", "property": "point defect", "of": {"defect": "Br on Se's site", "site": ["Se", "4i", 0.3118, 0, 0.3888]}, "method": {"name": "DD-RSH-CAM supercell at one k-point, with the atoms held where r²SCAN+rVV10 left them after a search in PBEsol, and corrected for its size", "program": "VASP 6.6.1, with our DFT code for the band gap and the permittivities, and pydefect 0.10.1 for the correction", "known_error": "Seventeen donors' levels were 0.19 eV from measured ones on average, but the six deeper than 0.1 eV were 0.4 off and the worst 1.7."}, "notes": ["Only the nearest neighbours are listed, so longer bonds may be left out."], "caution": "The crystal's structure or ground state is in some doubt; see the notes after the results.", "values": {"host_band_gap_eV": 1.44, "stable_charges": [1, -1], "transition_levels": [{"charges": "+1/-1", "above_valence_band_eV": 1.2, "below_conduction_band_eV": 0.24}]}, "structure": {"cell": {"a": 13.063, "b": 3.724, "c": 10.424, "beta": 91.78}, "sites": [["In", "4i", 0.0912, 0, 0.4362], ["Si", "4i", 0.403, 0, 0.2054], ["Se", "4i", 0.1432, 0, 0.9197], ["Se", "4i", 0.3118, 0, 0.3888], ["Se", "4i", 0.4239, 0, 0.7574]], "relaxed_in": "r²SCAN+rVV10", "starting_structure": "a calculated one from the Alexandria database"}, "ground_state": {"method": "r²SCAN+rVV10", "program": "our DFT code", "energy_above_hull_meV_per_atom": 112, "magnetic_order": "none"}, "notes_on_the_results": {"notes": ["Charges from +1 to −1 were calculated, in a supercell of 50 atoms whose images lie 10.4 Å apart. There, at one mean-value k-point, away from Γ, VASP relaxed twelve defect structures with PBEsol, and then, with r²SCAN+rVV10, the best at each charge that the defect held. A relaxation stops, often at its first step in the second functional, once it is predicted to gain under 4 meV more in the first or 8 meV in the second, and that gain is counted. One that runs out of steps may have up to 50 meV left. The size correction (after Kumagai and Oba) uses a static permittivity of 8.6 to 19.3 by axis. Of three sites it is on the one that is lowest at a charge of +1, by 0.11 and 0.43 eV in PBEsol. Its other charges were started only there, and on another site its levels may differ.", "VASP then ran DD-RSH-CAM on two of the defect's structures and on the perfect cell, with the atoms held. Those are the states that were stable in r²SCAN or might become so, and the hybrid hasn't tested any other charge. The valence-band top is the perfect cell's highest level, moved by r²SCAN's step from its k-point to the true top, and the gap of 1.4 eV is DD-RSH-CAM's by our DFT code. DD-RSH-CAM's share of exact exchange falls from 100% at short range to 13% at long range, which is the inverse of the crystal's electronic permittivity, and is half way between at 0.4 Å.", "As the Fermi level rises through the gap, the defect's charge goes from +1 to −1. (+1/−1) lies 1.20 eV above the valence-band top and 0.24 eV below the conduction-band bottom. It takes more than one electron at once (negative U), and there the charge 0 lies 0.22 eV higher by a hydrogen-like estimate.", "Counting from the valence-band top, the study from r²SCAN+rVV10's energies, in HSE06's gap of 1.3 eV, has (+1/−1) at 0.97 eV. That puts (+1/−1) 0.29 eV below HSE06's conduction-band bottom.", "At a charge of +1, it has 1 Si at 2.29 Å, where Se had 1 Si at 2.28 Å, and lies 0.3 Å off the site. At a charge of −1, it has 3 In at 2.75 to 3.03 Å, where Se had 1 Si at 2.28 Å and 3 In at 2.87 to 2.94 Å (of which 1 Si is now 3.88 Å away), and one Si atom has moved 1.6 Å away from the defect's site.", "At a charge of −1 the extra electrons spread widely from each of the search's usual starting structures that settled in PBEsol, whose conduction band lies too low. So three distorted starting structures were relaxed again at a k-point where that band lies 0.48 eV higher. The lowest structure that kept those electrons localised was relaxed in r²SCAN+rVV10 at the usual k-point, and kept them there too.", "The remaining notes are on the crystal's structure and ground state.", "The crystal lies 112 meV per atom above another structure of this formula, one built by analogy with a form of InSiTe₃, in space group P-31m.", "At its size, the gap in r²SCAN+rVV10 is typically 20 to 40% too narrow, by our tests, and can be under half the real one."]}, "run_times": {"this_property": ["Our DFT code, r²SCAN DFPT permittivity and Born charges with their ground state (10 atoms, 96 k-points, further k-points of its own for the field's response): 38 s on 16 vCPUs (AMD EPYC).", "Our DFT code, RPA@r²SCAN dielectric matrix at one q-point with its ground state (10 atoms, 3 k-points, 1,057 empty bands, 150 eV screening cutoff): 30 s on 16 vCPUs (Intel Xeon).", "Our DFT code, DD-RSH-CAM single point (10 atoms, 80 k-points): 1.8 min on 16 vCPUs (AMD EPYC).", "Our DFT code, DD-RSH-CAM's screened stand-in single point with band energies (10 atoms, 80 k-points, bands at 4 k-points): 4.5 min on 16 vCPUs (Intel Xeon).", "Our DFT code, r²SCAN single point, 2 runs (10 atoms): 14 s (40 k-points) and 23 s (160 k-points) on 4 vCPUs (AMD EPYC).", "Our DFT code, r²SCAN single point with band energies (10 atoms, 40 k-points, bands at 100 k-points): 13 s on 16 vCPUs (AMD EPYC).", "Our DFT code, r²SCAN single point with band energies, 2 runs (10 atoms, 40 k-points): 21 s (bands at 54 k-points) and 25 s (bands at 50 k-points) on 4 vCPUs (AMD EPYC).", "Our DFT code, HSE06 single point with band energies (10 atoms, 80 k-points, bands at 4 k-points): 3.2 min on 16 vCPUs (AMD EPYC).", "Our DFT code, r²SCAN single point with band energies (10 atoms, 96 k-points, bands at 4 k-points): 28 s on 4 vCPUs (Intel Xeon).", "Our DFT code, r²SCAN DFPT Γ-point phonons, permittivity and Born charges with their ground state (10 atoms, 96 k-points, further k-points of its own for the field's response): 44 s on 16 vCPUs (AMD EPYC).", "pydefect, finite-size charge corrections, 14 runs: 2 to 3 s each on 4 vCPUs (AMD EPYC), summing to 32 s.", "Its runs, timed or not, include those on the perfect crystal, and the semilocal search for the defect's structures."]}}